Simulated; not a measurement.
{"formula": "CsTl2Cu2F7", "space_group": "I4/mmm", "property": "magnetic ground state among collinear orders", "method": {"name": "r²SCAN+U (U = 3 eV on Cu)", "program": "dft", "known_error": "It can choose the wrong order, or give one to a crystal that really has none, and on three antiferromagnets of divalent Cu in our tests, r²SCAN with a U made the strongest coupling 1.3 to 1.9 times the measured one. Its competing phases and elements may have used any of our builds. Put on one zero, their energies agreed within 0.13 meV per atom in nine of ten, but about one magnetic run in fifty ended in another state."}, "notes": ["The moments are spins alone, and a site's is that within a sphere whose radius is about 0.4 of its atom's shortest bond.", "A label such as F2 counts that element's sites, in the structure's order.", "The values with spin–orbit coupling rest on a further run, with no atom moved and the spins started along c. All the others leave it out.", "In our tests on five chlorides and bromides, the gap in r²SCAN with a U was up to 1.5 eV too narrow. We have tested no fluoride, whose gap may be several eV too narrow.", "Where Cu is beyond divalent, the gap and the moments can be false: r²SCAN with a U gave both to LaCuO₃, whose films are paramagnetic metals (Wang et al., arXiv:2504.07369, 2025)."], "caution": "Some of these results are doubtful; see the notes after them.", "structure": {"cell": {"a": 4.252, "c": 21.452}, "sites": [["Cs", "2a", 0, 0, 0], ["Tl", "4e", 0, 0, 0.183], ["Cu", "4e", 0, 0, 0.4068], ["F", "2b", 0, 0, 0.5], ["F", "4e", 0, 0, 0.32], ["F", "8g", 0, 0.5, 0.0965]], "relaxed_in": "r²SCAN+U (U = 3 eV on Cu)", "starting_structure": "a calculated one from the Alexandria database"}, "values": {"magnetic_order": "antiferromagnetic", "kind_of_order_is_decided_in_this_method": true, "net_moment_μB_per_formula_unit": 0.0, "site_moments_μB": {"Cu": [0.78, -0.78], "F2": [0.07, -0.07]}, "with_spin_orbit": {"sizes_of_spin_moments_μB": {"Cu": 0.78}}, "without_it_on_the_same_k_points": {"sizes_of_spin_moments_μB": {"Cu": 0.78}}, "list_of_orders": [{"order": "the ground state's order (spins opposed in all of the Cu–Cu pairs at 4.01 Å, all at 4.25 Å and half at 7.37 Å)", "energy_meV_per_magnetic_atom": -16.1}, {"order": "spins opposed in all of the Cu–Cu pairs at 4.01 Å, half at 4.25 Å and half at 7.37 Å", "energy_meV_per_magnetic_atom": -15.2}, {"order": "spins opposed in all of the Cu–Cu pairs at 4.01 Å, none at 4.25 Å and none at 7.37 Å", "energy_meV_per_magnetic_atom": -12.3}, {"order": "spins opposed in all of the Cu–Cu pairs at 4.01 Å, none at 4.25 Å and all at 7.37 Å", "energy_meV_per_magnetic_atom": -12.3}, {"order": "parallel spins", "energy_meV_per_magnetic_atom": 0}]}, "ground_state": {"method": "r²SCAN+U", "program": "dft", "energy_above_hull_meV_per_atom": 36}, "notes_on_the_results": {"notes": ["By their coarse meshes of k-points, the list's energies can be several meV off.", "Spins are opposed in all of the Cu–Cu pairs at 4.00 Å and in all at 4.25 Å. The pairs that F bridges at over 140° are Cu–F–Cu at 4.00 Å (180°) and 4.25 Å (176°), all opposed.", "This is the lowest state found from nine collinear starts. The list's distances and energies, per Cu, are from rougher runs with fewer k-points, on the structure relaxed from parallel spins. With the two compared states relaxed and with the full k-points, this state lies 16.3 meV per Cu below parallel spins. The list leaves out further states, from −4.4 up.", "The electrons with a U may settle in several states, and this is the lowest that a search found in this cell."]}}